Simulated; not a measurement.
{"formula": "Ca2TiO4", "space_group": "Pnma", "property": "electric field gradients and quadrupole couplings", "method": {"name": "r²SCAN", "program": "dft", "known_error": "In our tests on 74 crystals, 83 quadrupole couplings of various elements lay typically 10% from the measured ones, and within 25% four times in five, though small ones can be far off."}, "notes": ["The gradients are for atoms at rest. Vzz is the tensor's principal value of largest size. A coupling is the size of eQVzz/h, for the isotope's tabulated quadrupole moment Q (Stone, IAEA, INDC(NDS)-0833, 2021). A site's number counts its element's sites in the structure's order.", "The remaining notes are on the crystal's structure and ground state.", "In a wide-gap oxide of Ti, V, Nb, Ta, Mo or W, the gap in r²SCAN is typically 0 to 15% below the measured edge of absorption, by our tests."], "caution": "Some of these results are doubtful; see the notes after them.", "structure": {"cell": {"a": 11.356, "b": 6.754, "c": 5.39}, "sites": [["Ca", "4a", 0, 0, 0], ["Ca", "4c", 0.2223, 0.25, 0.4929], ["Ti", "4c", 0.4038, 0.25, 0.9351], ["O", "4c", 0.0479, 0.25, 0.7152], ["O", "4c", 0.4071, 0.25, 0.2755], ["O", "8d", 0.1633, 0.5397, 0.2802]], "relaxed_in": "r²SCAN", "starting_structure": "a guess, made by putting other elements into another crystal's structure, and relaxing or resizing it with learned potentials"}, "values": {"sites": {"Ca1": {"Vzz_1e21_V_per_m2": 3.21, "asymmetry": 0.56, "isotope": "43Ca", "quadrupole_coupling_size_MHz": 3.17, "highest_NQR_line_MHz": 0.656}, "Ca2": {"Vzz_1e21_V_per_m2": 2.18, "asymmetry": 0.24, "isotope": "43Ca", "quadrupole_coupling_size_MHz": 2.15, "highest_NQR_line_MHz": 0.458}, "Ti": {"Vzz_1e21_V_per_m2": -6.06, "asymmetry": 0.34, "Vzz_axis": "along c (towards a neighbouring O)", "isotope": "49Ti", "quadrupole_coupling_size_MHz": 36.2, "highest_NQR_line_MHz": 7.67}, "O1": {"Vzz_1e21_V_per_m2": 1.09, "asymmetry": 0.34, "isotope": "17O", "quadrupole_coupling_size_MHz": 0.676, "highest_NQR_line_MHz": 0.198}, "O2": {"Vzz_1e21_V_per_m2": 0.82, "asymmetry": 0.26, "isotope": "17O", "quadrupole_coupling_size_MHz": 0.511, "highest_NQR_line_MHz": 0.151}, "O3": {"Vzz_1e21_V_per_m2": -0.68, "asymmetry": 0.92, "isotope": "17O", "quadrupole_coupling_size_MHz": 0.42, "highest_NQR_line_MHz": 0.113}}}, "ground_state": {"method": "r²SCAN", "program": "dft", "energy_above_hull_meV_per_atom": 0, "magnetic_order": "none"}, "notes_on_the_results": {"notes": ["Where the asymmetry is near 1, Vzz's sign and axis say little."]}, "run_times": {"this_property": ["r²SCAN single point with electric field gradients (28 atoms, 108 k-points): 10 s on 16 vCPUs (AMD EPYC)."]}}